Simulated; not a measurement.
{"formula": "Tl2Ac2US6", "space_group": "C2/m", "property": "magnetic ground state among collinear orders", "method": {"name": "r²SCAN+rVV10", "program": "dft", "known_error": "On compounds of Ce, Yb and the actinides in our tests, it told rightly whether a magnet has a net moment or is an antiferromagnet in 29 of 41, and gave moments to 30 of 43 that have no magnetic order."}, "notes": ["The moments are spins alone, and a site's is that within a sphere whose radius is about 0.4 of its atom's shortest bond.", "The values with spin–orbit coupling rest on a further run, with no atom moved and the spins started along c. All the others leave it out. A small change in an actinide's spin doesn't show that the coupling matters little.", "A partly filled 5f shell has several states in r²SCAN, and a calculation can end in one that is up to 0.1 eV per atom above the lowest, with another gap and another ranking of the magnetic orders.", "The moments on uranium are the spins alone, without the orbital moment, which opposes the spin and is usually as large or larger. The real moments on uranium, and their order, may be quite different, or they may vanish.", "r²SCAN puts the filled 5f levels of uranium too high and the empty ones too low, so the real gap may be much wider than r²SCAN's.", "With spin–orbit coupling a gap in r²SCAN+rVV10 is usually too narrow, so it needn't be nearer the real one than the gap without."], "caution": "Some of these results are doubtful; see the notes after them.", "structure": {"cell": {"a": 7.501, "b": 12.874, "c": 7.646, "beta": 109.16}, "sites": [["Tl", "4g", 0, 0.1682, 0], ["Ac", "4h", 0, 0.3344, 0.5], ["U", "2c", 0, 0, 0.5], ["S", "4i", 0.2318, 0, 0.2904], ["S", "8j", 0.2215, 0.1559, 0.7032]], "relaxed_in": "r²SCAN+rVV10", "starting_structure": "a calculated one from the Alexandria database"}, "values": {"magnetic_order": "antiferromagnetic", "kind_of_order_is_decided_in_this_method": false, "net_moment_μB_per_formula_unit": 0.0, "site_moments_μB": {"U": [1.92, -1.92]}, "with_spin_orbit": {"sizes_of_spin_moments_μB": {"U": 1.78}}, "without_it_on_the_same_k_points": {"sizes_of_spin_moments_μB": {"U": 1.92}}, "list_of_orders_from_another_structure_or_filling": [{"order": "parallel spins", "energy_meV_per_magnetic_atom": 0}, {"order": "the ground state's order (spins opposed in half of the U–U pairs at 7.42 Å and none at 7.67 Å)", "energy_meV_per_magnetic_atom": 0.1}, {"order": "spins opposed in none of the U–U pairs at 7.42 Å and all at 7.67 Å", "energy_meV_per_magnetic_atom": 0.1}, {"order": "spins opposed in half of the U–U pairs at 7.42 Å and all at 7.67 Å", "energy_meV_per_magnetic_atom": 0.1}, {"order": "spins opposed in all of the U–U pairs at 7.42 Å and all at 7.67 Å", "energy_meV_per_magnetic_atom": 0.2}]}, "ground_state": {"method": "r²SCAN+rVV10", "program": "dft", "energy_above_hull_meV_per_atom": 124}, "notes_on_the_results": {"notes": ["By their coarse meshes of k-points, the list's energies can be several meV off.", "The runs in the list of orders had another structure, spin state or filling of the orbitals than the ground state, so their energies don't measure the coupling of its spins.", "The magnetic order is undecided, since the lowest states are too close to rank with confidence. One of them has a net moment of 2.0 μB per formula unit, and the values are for another. Spins are opposed in half of the U–U pairs at 7.45 Å and in all at 7.50 Å. The spins form alternating (110) layers, 6.2 Å apart. With its spins parallel, the net moment is 2.00 μB per formula unit, which counts the spin outside the spheres too. The spins lie 7.4 Å or more apart and hardly couple, so they would be paramagnetic at all but the lowest temperatures.", "This is the lowest state found from seven collinear starts. The list's distances and energies, per U, are from rougher runs with fewer k-points, on the structure to which parallel spins first relaxed. With the two compared states relaxed and with the full k-points, this state lies 0.4 meV per U below parallel spins. The gap depends on the order: in r²SCAN+rVV10 and on the same k-points, another state, with a net moment of 2.0 μB per formula unit, has a gap that is 0.08 eV narrower. The list leaves out further states, from +0.3 up.", "Parallel spins gain 61 meV per U by a distortion that changes the crystal's symmetry, to which an opposed order led, and the comparison allows for that. Much of that gain may come from another filling of the f orbitals, and not from the atoms' moves.", "In its magnetic order, a distortion strains the crystal by up to 0.2%, which is averaged out in the structure that is given."]}}